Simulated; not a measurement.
{"formula": "PtS", "space_group": "P4_2/m", "property": "effective masses", "method": {"name": "r²SCAN without spin–orbit coupling or phonons, as the bare bands' conductivity masses, averaged over each edge's carriers at 300 K", "program": "The DFT code and BoltzTraP2 26.3.1"}, "notes": ["A carrier's mass is the harmonic mean over directions.", "The distance to the next band is the least at one k-point, among the states within 0.1 eV of the edge.", "Spin–orbit coupling on its heavy atoms can change the masses markedly.", "Spin–orbit coupling splits a degenerate valence top, and can make the holes' density-of-states mass lighter.", "The remaining notes are on the crystal's structure and ground state.", "A real form can lie above another if it is made at high pressure or temperature. DFT can also misrank two forms, as r²SCAN puts rutile above anatase, and hcp Co above bcc."], "caution": "Some of these results are doubtful; see the notes after them.", "structure": {"cell": {"a": 6.449, "c": 6.618}, "sites": [["Pt", "2c", 0, 0.5, 0], ["Pt", "2e", 0, 0, 0.25], ["Pt", "4j", 0.4709, 0.2557, 0], ["S", "8k", 0.1936, 0.3073, 0.227]], "relaxed_in": "r²SCAN", "starting_structure": "a calculated one from the Materials Project"}, "values": {"electron_mass_mₑ": 0.66, "electron_masses_by_direction_mₑ": {"in the ab plane": 0.56, "along c": 1.0}, "electron_density_of_states_mass_mₑ": 0.72, "effective_density_of_conduction_states_at_300_K_per_cm3": 1.5e+19, "conduction_bottom_at": "Γ", "distance_to_the_next_conduction_band_eV": 1.57, "hole_mass_mₑ": 1.0, "hole_masses_by_direction_mₑ": {"in the ab plane": 0.7, "along c": 6.4}, "hole_density_of_states_mass_mₑ": 3.4, "effective_density_of_valence_states_at_300_K_per_cm3": 1.6e+20, "valence_top_at": "Z", "distance_to_the_next_valence_band_eV": 0.0}, "ground_state": {"method": "r²SCAN", "program": "dft", "energy_above_hull_meV_per_atom": 36, "magnetic_order": "none"}, "notes_on_the_results": {"notes": ["Two bands meet at the valence top.", "With spin–orbit coupling the valence top is at Γ, so the holes' masses may differ from these.", "The gap of these bands, 0.46 eV, is well under HSE06's with spin–orbit coupling, 1.19, so their edges may be other states than the real ones, or have other shapes.", "The remaining notes are on the crystal's structure and ground state.", "The crystal lies 36 meV per atom above another structure of this formula, a measured one (COD 1011334) in space group P4_2/mmc.", "In r²SCAN, a gap as narrow as this crystal's is often half the real one, or less."], "on_the_method": {"known_error": "These bands' gap is far from HSE06's, which our tests don't cover, and a light band's mass can then be off by a factor of two or more."}}, "run_times": {"this_property": ["r²SCAN single point with band energies, 6 runs (16 atoms, 96 k-points): from 9 s (bands at 35 k-points) to 40 s (bands at 261 k-points) on 16 vCPUs, summing to 2.3 min.", "r²SCAN single point with band energies (16 atoms, 96 k-points, bands at 1 k-point): 10 s on 4 vCPUs (AMD EPYC).", "BoltzTraP2, band interpolation and Boltzmann transport (16 atoms, 4 bands, 747 irreducible k-points): 16 s on 4 vCPUs (Intel Xeon).", "Together these used 39 vCPU-minutes."]}}